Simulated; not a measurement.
{"material": "amorphous SiO₂/largely crystalline HfO₂ with an oxide layer of 50% Gd and 50% Yb", "family": "dipole layers between amorphous silica and largely crystalline hafnia", "design": {"dopant": "Gd", "codopant": "Yb", "share": 50}, "added_cations_1e14_per_cm2": {"Gd": 3.63, "Yb": 3.63}, "method": "Learned potentials made this structure. NEP89 quenched the two films, and PET-MAD relaxed them, and then, with every mass set to 25 u, melted the middle of the stack at 5000 K, held it at 3200 K for 4.5 ps, cooled it to 1400 K in 9 ps and then to 100 K, and relaxed it. r²SCAN in VASP at 420 eV (PAW, Γ point, dipole correction) then relaxed it for up to 12 steps, towards 0.12 eV/Å. Atoms tagged 0 stayed where the potentials put them, and those tagged 2 moved as one body. A threshold shift is the vacuum step of a blank, which is the same stack with a layer of HfO₂, less this stack's. The learned potential is poor for open 4f shells, so it melted Y in place of Gd, and only the DFT relaxation tells the two apart. There Gd is trivalent, with its 4f electrons held in the core, so their levels are left out of the gap. The learned potential is poor for open 4f shells, so it melted Lu in place of Yb, and only the DFT relaxation tells the two apart. There Yb is trivalent, with its 4f electrons held in the core, so their levels are left out of the gap. Our DFT code has no PAW file of Eu, Gd or Yb with 4f in the core, so VASP calculated these cells. The undoped ones are our DFT code's.", "check_against_measurements": "This method missed its check: for six elements, differences between mean shifts were 0.32 V off, where 0.25 was allowed and predicting no change gives 0.44. That supports a large change's direction, and not its size. The other quantities are unchecked. Measured with Gd alone, in other stacks: about −0.35 V from a cap of unknown dose, though +0.11 V without the gate's silicon overlayer (Caraveo-Frescas et al., Applied Physics Letters, 2012). No measured shift was compared for Yb.", "limits": "There is no silicon channel, gate metal or fixed charge, and the layer was put at the interface by hand. The potentials have no explicit long-range electrostatics. PET-MAD's energies favour large dipoles more than r²SCAN's do, so it probably exaggerates differences between layers. The slab's free faces can set its gap. The melt's height is fixed by an assumed volume for each oxide, which the added thickness mostly repeats.", "note": "This is one small glass. Its step scatters from glass to glass by 0.6 to 1.2 V, depending on the layer, so only the mean of many is a prediction. A state's shares are of its weight inside VASP's PAW spheres, and another division would give other shares.", "zero_of_the_shifts": "The blank only adds HfO₂ to HfO₂, which should shift nothing, yet its vacuum step lies 0.26 ± 0.05 V from that of the stack with no layer, for an unknown cause. So the zero of these shifts is unsure by about that much, and those from the blank were mostly more negative than the measured ones.", "threshold_shift_of_all_cells_V": {"mean": -0.424, "standard_error": 0.083, "cells": 128, "mean_from_the_stack_with_no_layer": -0.159}, "r2SCAN": {"vacuum_step_hafnia_less_silica_eV": -2.329, "slab_gap_eV": 3.692, "highest_filled_state_shares": {"O": 0.95, "Si": 0.0, "Hf": 0.0, "Yb": 0.02, "Gd": 0.02}, "lowest_empty_state_shares": {"O": 0.14, "Si": 0.0, "Hf": 0.85, "Yb": 0.0, "Gd": 0.01}, "threshold_shift_V": 0.326, "largest_force_left_eV_per_angstrom": 0.116, "dopants": {"Gd": {"effective_coordination_number": 5.83, "oxygen_bond_angstrom": 2.306, "share_of_its_oxygens_on_Si": 0.58, "share_of_its_oxygens_on_Hf": 0.54}, "Yb": {"effective_coordination_number": 4.96, "oxygen_bond_angstrom": 2.175, "share_of_its_oxygens_on_Si": 0.67, "share_of_its_oxygens_on_Hf": 0.28}}, "Si_O_Si_bridges": 38, "oxygens_on_one_Si": 20, "O_O_bonds": 0}, "structure_from_the_learned_potentials": {"cell_angstrom": [10.5, 10.5, 30.0], "elements": "O O Si O Si Si Si O O O O Si O O O O O O O Si O Si O Si O Si Si O O Si O Si O O O O O Si O O Si O Si Si O O Si O O O O Si Si O O O Si O Si O O O O O O O O Si O Si Si O Hf O O Hf O Hf O O Hf O Hf O O O O O Hf Hf O O Hf O O O O Hf O O Hf O O O O O O O Hf Hf O O O O Hf O Hf O Hf Hf O O Hf Hf Hf O O Hf O O Hf O Hf O O O O Hf O Hf O O O O Yb O Yb O O O Gd Gd O O Yb Yb O O Gd O O Gd O O", "tags": "01110001101101101001010101101101101111000100010111111011000110001001110122111111122221211221121121211211112212212122222112221121222221112211212111111111111111111111", "positions_angstrom": [[1.367, 3.552, 9.321], [0.403, 3.421, 12.01], [6.838, 4.92, 9.887], [3.607, 2.012, 13.673], [2.68, 0.043, 7.526], [1.785, 3.06, 7.825], [7.221, 2.867, 6.21], [3.773, 10.014, 13.3], [9.23, 10.239, 11.17], [1.906, 1.447, 7.758], [7.042, 9.238, 12.105], [4.361, 7.756, 15.245], [5.672, 4.278, 8.913], [2.773, 8.279, 15.466], [7.919, 8.951, 14.802], [3.459, 10.0, 8.872], [3.523, 0.559, 15.821], [0.466, 3.497, 6.9], [2.461, 7.602, 8.852], [3.043, 1.698, 16.872], [6.526, 1.433, 5.808], [2.799, 9.252, 12.231], [8.234, 2.994, 7.562], [7.621, 10.167, 10.86], [9.153, 5.465, 6.832], [7.052, 8.411, 13.52], [6.926, 4.903, 16.312], [6.089, 9.77, 7.042], [6.815, 1.061, 10.921], [4.257, 0.698, 14.346], [8.081, 5.749, 9.15], [0.302, 10.394, 10.742], [0.518, 1.434, 10.339], [5.876, 3.805, 6.423], [8.596, 9.526, 17.642], [0.452, 5.723, 13.315], [7.605, 6.9, 13.214], [1.264, 2.804, 10.769], [10.291, 7.312, 8.145], [7.688, 7.738, 7.62], [4.943, 3.433, 7.733], [0.282, 7.681, 15.303], [8.811, 6.591, 7.953], [9.366, 3.856, 6.68], [3.839, 0.305, 6.378], [3.682, 8.577, 11.034], [5.399, 0.698, 6.775], [2.822, 2.705, 11.271], [9.413, 4.103, 14.45], [6.099, 5.763, 11.037], [6.514, 4.302, 14.842], [0.268, 4.147, 13.468], [6.95, 2.518, 11.594], [5.242, 8.067, 8.832], [7.545, 3.618, 10.579], [1.305, 3.487, 14.582], [3.756, 8.474, 9.404], [8.5, 3.417, 5.29], [6.584, 8.789, 8.21], [5.423, 3.077, 12.035], [5.446, 7.986, 13.958], [1.533, 9.385, 7.229], [3.312, 3.668, 7.523], [7.314, 9.8, 9.259], [0.791, 9.398, 17.576], [0.505, 9.265, 9.622], [5.182, 1.82, 7.965], [1.442, 8.548, 14.478], [7.875, 2.381, 12.87], [3.842, 3.048, 12.476], [1.046, 8.33, 8.408], [1.566, 10.175, 11.745], [8.418, 9.579, 23.176], [4.92, 0.514, 24.703], [3.6, 3.119, 16.377], [1.508, 0.196, 18.89], [1.213, 9.271, 20.714], [2.862, 4.555, 15.305], [8.513, 9.265, 20.868], [10.08, 0.97, 19.104], [10.181, 2.55, 20.556], [10.165, 5.447, 22.894], [1.413, 4.328, 23.18], [3.168, 0.191, 22.891], [3.166, 5.438, 22.885], [6.592, 4.041, 19.252], [10.168, 0.196, 22.883], [4.881, 9.292, 21.081], [1.48, 5.236, 19.349], [6.668, 6.914, 24.276], [1.416, 0.513, 24.704], [6.473, 9.219, 19.102], [4.926, 0.038, 19.442], [1.413, 2.955, 24.654], [2.89, 6.723, 18.795], [4.109, 6.172, 15.035], [4.912, 2.956, 24.658], [5.034, 5.282, 19.109], [3.165, 2.912, 22.698], [8.393, 1.524, 20.854], [6.673, 2.652, 20.627], [8.415, 5.767, 24.71], [3.528, 1.31, 18.424], [1.416, 4.033, 21.04], [1.452, 6.664, 20.91], [4.822, 1.515, 20.804], [10.166, 8.17, 22.697], [6.666, 8.168, 22.693], [6.698, 7.812, 20.571], [10.167, 6.917, 24.282], [4.917, 5.765, 24.699], [4.874, 6.788, 20.553], [10.168, 2.92, 22.696], [8.545, 3.982, 21.003], [3.168, 6.912, 24.272], [3.167, 8.164, 22.689], [10.168, 1.663, 24.278], [6.668, 0.195, 22.886], [6.668, 1.661, 24.281], [3.228, 2.797, 20.616], [1.608, 1.566, 20.493], [8.418, 0.513, 24.704], [1.417, 9.578, 23.175], [3.167, 1.661, 24.282], [10.236, 7.764, 20.633], [4.898, 4.079, 21.068], [8.416, 8.208, 24.649], [3.125, 7.938, 20.516], [4.916, 8.206, 24.647], [8.419, 2.955, 24.651], [4.916, 4.323, 23.179], [6.668, 5.443, 22.888], [8.417, 4.33, 23.181], [1.587, 5.25, 16.756], [10.398, 3.844, 18.899], [8.481, 6.754, 20.78], [1.419, 8.207, 24.648], [4.918, 9.577, 23.175], [6.61, 1.24, 19.023], [8.252, 0.076, 19.32], [1.419, 5.766, 24.705], [10.47, 6.678, 18.806], [6.662, 2.916, 22.7], [5.556, 5.147, 17.152], [9.773, 10.018, 15.896], [3.628, 4.488, 13.205], [9.254, 6.347, 14.415], [1.436, 1.643, 17.181], [7.773, 6.314, 16.106], [0.867, 10.018, 14.503], [5.648, 5.597, 13.094], [7.043, 8.129, 17.093], [6.783, 6.662, 18.858], [3.216, 9.407, 19.102], [1.544, 7.464, 17.207], [7.401, 2.269, 14.804], [2.061, 8.05, 13.062], [9.125, 1.493, 15.82], [10.277, 3.177, 16.48], [3.229, 4.148, 19.097], [8.115, 3.978, 16.992], [8.488, 5.183, 19.141], [5.031, 8.335, 16.554], [5.825, 0.86, 14.586]]}, "structure_after_r2SCAN": {"cell_angstrom": [10.5, 10.5, 30.0], "elements": "O O Si O Si Si Si O O O O Si O O O O O O O Si O Si O Si O Si Si O O Si O Si O O O O O Si O O Si O Si Si O O Si O O O O Si Si O O O Si O Si O O O O O O O O Si O Si Si O Hf O O Hf O Hf O O Hf O Hf O O O O O Hf Hf O O Hf O O O O Hf O O Hf O O O O O O O Hf Hf O O O O Hf O Hf O Hf Hf O O Hf Hf Hf O O Hf O O Hf O Hf O O O O Hf O Hf O O O O Yb O Yb O O O Gd Gd O O Yb Yb O O Gd O O Gd O O", "tags": "01110001101101101001010101101101101111000100010111111011000110001001110122111111122221211221121121211211112212212122222112221121222221112211212111111111111111111111", "positions_angstrom": [[1.367, 3.552, 9.321], [0.456, 3.378, 11.965], [6.84, 4.932, 9.855], [3.725, 1.927, 13.601], [2.68, 0.043, 7.526], [1.785, 3.06, 7.825], [7.221, 2.867, 6.21], [3.847, 9.934, 13.259], [9.249, 10.242, 11.182], [1.906, 1.447, 7.758], [7.069, 9.214, 12.058], [4.408, 7.714, 15.178], [5.672, 4.278, 8.913], [2.83, 8.241, 15.378], [8.045, 8.803, 14.696], [3.459, 10.0, 8.872], [3.697, 0.475, 15.754], [0.466, 3.497, 6.9], [2.461, 7.602, 8.852], [3.163, 1.623, 16.758], [6.526, 1.433, 5.808], [2.838, 9.231, 12.189], [8.234, 2.994, 7.562], [7.644, 10.171, 10.837], [9.153, 5.465, 6.832], [7.107, 8.337, 13.424], [6.964, 4.765, 16.143], [6.089, 9.77, 7.042], [6.831, 1.062, 10.898], [4.388, 0.616, 14.262], [8.081, 5.749, 9.15], [0.32, 10.383, 10.74], [0.54, 1.406, 10.303], [5.876, 3.805, 6.423], [8.696, 9.4, 17.483], [0.529, 5.684, 13.252], [7.641, 6.824, 13.107], [1.304, 2.758, 10.732], [10.291, 7.312, 8.145], [7.688, 7.738, 7.62], [4.943, 3.433, 7.733], [0.348, 7.625, 15.194], [8.811, 6.591, 7.953], [9.366, 3.856, 6.68], [3.839, 0.305, 6.378], [3.735, 8.562, 11.018], [5.399, 0.698, 6.775], [2.867, 2.621, 11.213], [9.488, 4.07, 14.384], [6.072, 5.818, 10.944], [6.53, 4.249, 14.658], [0.337, 4.108, 13.403], [6.989, 2.522, 11.553], [5.242, 8.067, 8.832], [7.564, 3.65, 10.562], [1.382, 3.427, 14.501], [3.756, 8.474, 9.404], [8.5, 3.417, 5.29], [6.584, 8.789, 8.21], [5.462, 3.094, 11.975], [5.526, 7.946, 13.926], [1.533, 9.385, 7.229], [3.312, 3.668, 7.523], [7.314, 9.8, 9.259], [0.839, 9.28, 17.459], [0.505, 9.265, 9.622], [5.182, 1.82, 7.965], [1.513, 8.496, 14.385], [7.936, 2.378, 12.808], [3.885, 2.982, 12.41], [1.046, 8.33, 8.408], [1.605, 10.161, 11.723], [8.518, 9.415, 22.912], [5.02, 0.351, 24.44], [3.685, 3.048, 16.248], [1.591, 0.08, 18.718], [1.32, 9.13, 20.533], [2.936, 4.49, 15.203], [8.62, 9.141, 20.652], [10.166, 0.858, 18.906], [10.267, 2.424, 20.324], [10.266, 5.283, 22.631], [1.514, 4.164, 22.916], [3.268, 0.027, 22.628], [3.267, 5.274, 22.622], [6.656, 3.931, 19.037], [10.268, 0.032, 22.62], [4.98, 9.148, 20.843], [1.585, 5.09, 19.104], [6.768, 6.75, 24.013], [1.516, 0.349, 24.441], [6.583, 9.112, 18.921], [5.023, -0.09, 19.237], [1.514, 2.791, 24.39], [3.017, 6.601, 18.597], [4.119, 6.142, 14.939], [5.013, 2.793, 24.394], [5.098, 5.174, 18.928], [3.266, 2.749, 22.434], [8.471, 1.411, 20.624], [6.75, 2.518, 20.376], [8.515, 5.603, 24.447], [3.639, 1.264, 18.32], [1.513, 3.89, 20.786], [1.546, 6.534, 20.665], [4.93, 1.367, 20.603], [10.267, 8.006, 22.434], [6.767, 8.004, 22.43], [6.789, 7.686, 20.348], [10.268, 6.753, 24.019], [5.017, 5.601, 24.436], [4.964, 6.658, 20.368], [10.268, 2.756, 22.433], [8.64, 3.85, 20.759], [3.268, 6.748, 24.009], [3.267, 8.0, 22.425], [10.269, 1.499, 24.014], [6.769, 0.032, 22.623], [6.768, 1.497, 24.018], [3.328, 2.632, 20.357], [1.685, 1.439, 20.293], [8.519, 0.349, 24.44], [1.517, 9.414, 22.912], [3.268, 1.498, 24.018], [10.341, 7.638, 20.392], [4.977, 3.924, 20.826], [8.517, 8.045, 24.386], [3.223, 7.805, 20.286], [5.017, 8.042, 24.384], [8.519, 2.791, 24.388], [5.017, 4.16, 22.915], [6.768, 5.279, 22.624], [8.518, 4.166, 22.918], [1.672, 5.151, 16.681], [10.486, 3.719, 18.673], [8.587, 6.643, 20.53], [1.52, 8.043, 24.385], [5.019, 9.414, 22.912], [6.693, 1.115, 18.799], [8.34, -0.035, 19.127], [1.52, 5.602, 24.442], [10.575, 6.563, 18.586], [6.762, 2.752, 22.437], [5.603, 5.084, 16.968], [9.834, 9.898, 15.747], [3.613, 4.409, 13.145], [9.31, 6.313, 14.301], [1.559, 1.518, 17.047], [7.939, 6.113, 16.052], [0.968, 9.972, 14.418], [5.637, 5.558, 12.984], [7.122, 8.01, 16.915], [6.83, 6.545, 18.673], [3.297, 9.314, 18.908], [1.596, 7.364, 17.076], [7.492, 2.228, 14.749], [2.109, 7.99, 12.971], [9.23, 1.363, 15.637], [10.368, 3.046, 16.34], [3.323, 4.023, 18.884], [8.044, 3.679, 16.751], [8.57, 5.074, 18.889], [5.063, 8.278, 16.501], [5.963, 0.754, 14.474]]}, "run_times": ["melt and quench of 2 cells with the learned potential PET-MAD, 64 runs (164 atoms): 2,868 to 4,470 s each on 4 vCPUs (AMD EPYC, Intel Xeon).", "r²SCAN relaxation in VASP, 128 runs (164 atoms): 917 to 5,126 s each on 16 vCPUs (AMD EPYC, Intel Xeon).", "HSE06 single point in VASP, 4 runs (164 atoms): 1,371 to 2,022 s each on 16 vCPUs (AMD EPYC, Intel Xeon)."]}